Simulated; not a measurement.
{"formula": "La2IrPt4Ga3", "space_group": "P-4m2", "property": "Mössbauer parameters", "of": {"nucleus": "193Ir"}, "method": {"name": "r²SCAN", "program": "dft", "known_error": "These runs use's own PAW data, which differ from the ground state's."}, "notes": ["Spin–orbit coupling is left out, which can move the gradients at and beside Ir and Pt. In our tests it moved some heavy elements' by next to nothing, and Bi's in Bi₂Se₃ by over half."], "structure": {"cell": {"a": 4.175, "c": 11.069}, "sites": [["La", "2g", 0, 0.5, 0.2425], ["Ir", "1a", 0, 0, 0], ["Pt", "1c", 0.5, 0.5, 0.5], ["Pt", "1d", 0, 0, 0.5], ["Pt", "2g", 0, 0.5, 0.8535], ["Ga", "1b", 0.5, 0.5, 0], ["Ga", "2g", 0, 0.5, 0.6292]], "relaxed_in": "r²SCAN", "starting_structure": "a calculated one from the Alexandria database"}, "values": {"sites": {"Ir": {"isomer_shift_mm_per_s": -0.04, "quadrupole_splitting_mm_per_s": -0.87, "Vzz_1e21_V_per_m2": -5.63, "asymmetry": 0, "Vzz_axis": "along c"}}}, "ground_state": {"method": "r²SCAN", "program": "dft", "energy_above_hull_meV_per_atom": 113, "magnetic_order": "none"}, "notes_on_the_results": {"notes": ["The parameters are for atoms at rest. Velocities are for the γ ray of 73 keV. The splitting has the sign of eQVzz, for the ground level's tabulated quadrupole moment Q of +751 mb (Stone, IAEA, INDC(NDS)-0833, 2021).", "By Löwdin's projections in the DFT code, Ir's d orbitals hold 8.09 electrons, and dxy + dx²−y² − (dxz + dyz)/2 − dz² is −0.04, with z along the axis of Vzz. These counts move charge from anions to cations, so they compare only between sites with like neighbours, and to about 0.03 electron. A positive imbalance makes Vzz more positive, but uneven p orbitals, which aren't counted, often outweigh it.", "The isomer shift is against Ir metal, from the density at the nucleus by a straight line that is fitted to the measured shifts of 7 sites. So few sites make the known error itself unsure, and five of them are complex ions, which we calculated in salts of our own choice."]}, "run_times": {"this_property": ["r²SCAN single point with electric field gradients (10 atoms, 1,960 k-points): 4.6 min on 4 vCPUs (Intel Xeon).", "r²SCAN single point with electric field gradients on a coarser k-mesh as a check (10 atoms, 968 k-points): 30 s on 4 vCPUs (AMD EPYC).", "r²SCAN single point (10 atoms, 432 k-points): 28 s on 4 vCPUs (AMD EPYC).", "Together these used 22 vCPU-minutes."]}}